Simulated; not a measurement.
{"formula": "LiB3O5", "space_group": "Pna2_1", "property": "the cohesive energy", "method": {"name": "diffusion Monte Carlo on cohesion, starting from the crystal as relaxed in r²SCAN", "program": "QMCPACK 4.4.0; Quantum ESPRESSO 7.5", "as_run": ["QMCPACK calculated the energy by diffusion Monte Carlo, with the nodes of LDA's orbitals, for the structure that r²SCAN relaxed, and moved no atom."], "by_quantity": ["cohesive energy: diffusion Monte Carlo"], "in_general": "Fixed-node diffusion Monte Carlo on LDA's orbitals with ccECP pseudopotentials, extrapolated from two supercells and two time steps, without vibrations or spin–orbit coupling. In our tests this set-up missed twelve simple crystals' measurements without zero-point energy (Goldzak et al., 2022) by 0.05 eV per atom on average and 0.12 at most. r²SCAN's average was 0.06. This set-up missed some compounds of Ti or later groups' metals by up to 0.8. Quantum ESPRESSO gives the crystal's orbitals and size corrections, and QMCPACK its energy. The free atoms are QMCPACK's on PySCF's orbitals, or PySCF's alone for H, Li, Be, Na and Mg. Our own scripts extrapolate the energies.", "caveats": ["The error is that of the walks' statistics and of the extrapolation from two supercells to an endless crystal, with an allowance for the fixed nodes and the pseudopotentials. That allowance, 0.06 eV per atom, mostly cancels between two forms of one formula. But a run scatters by about 0.02, or about its statistical error where that is larger, and such scatter doesn't cancel."]}, "notes": ["QMCPACK calculated the energy by diffusion Monte Carlo, with the nodes of LDA's orbitals, for the structure that r²SCAN relaxed, and moved no atom.", "The error is that of the walks' statistics and of the extrapolation from two supercells to an endless crystal, with an allowance for the fixed nodes and the pseudopotentials. That allowance, 0.06 eV per atom, mostly cancels between two forms of one formula. But a run scatters by about 0.02, or about its statistical error where that is larger, and such scatter doesn't cancel. The statistical error is a chosen aim, which longer walks would lower."], "values": {"cohesive_energy_by_diffusion_Monte_Carlo_in_eV_per_atom": 6.41, "correction_by_diffusion_Monte_Carlo_to_the_cohesive_energy_in_eV_per_atom": 0.01}, "structure": {"cell": {"a": 8.384, "b": 7.346, "c": 5.188}, "sites": [["Li", "4a", 0.0826, 0.0684, 0], ["B", "4a", 0.0093, 0.6647, 0.1367], ["B", "4a", 0.1576, 0.7486, 0.7589], ["B", "4a", 0.1949, 0.4422, 0.9405], ["O", "4a", 0.0589, 0.7986, 0.9628], ["O", "4a", 0.0853, 0.5032, 0.141], ["O", "4a", 0.1164, 0.2941, 0.7932], ["O", "4a", 0.1601, 0.8733, 0.5635], ["O", "4a", 0.2405, 0.5901, 0.7595]], "relaxed_in": "r²SCAN", "starting_structure": "a measured one from the Crystallography Open Database"}, "notes_on_the_results": {"notes": ["Cohesive energy by diffusion Monte Carlo: 6.41 ± 0.07 eV per atom, from free atoms with the same pseudopotentials, without zero-point motion.", "r²SCAN itself gives 6.40 eV per atom, so the correction by diffusion Monte Carlo is 0.01 ± 0.07.", "The walks were in supercells of 36 and 108 atoms at a time step of 0.025 Ha⁻¹, and in the smaller at 0.05 too. Their cohesive energies were first corrected in LDA, by −0.013 and +0.000 eV per atom for their k-points, and by −0.197 and −0.066 for their size, after Kwee, Zhang and Krakauer (2008). The extrapolation to an endless crystal then changes the larger's by +0.022, and that to no time step by −0.042. The walks' statistics alone give an error of 0.021."], "on_the_method": {"uncertainty_of_the_calculation": {"cohesive energy": "0.07 eV per atom"}}}, "run_times": {"this_calculation": ["Quantum ESPRESSO, LDA ground states without and with the KZK finite-size correction (36 atoms, 4×4×4 k-mesh, 420 Ry cutoff): 9.6 min on 32 vCPUs (Intel Xeon)."]}}